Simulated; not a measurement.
{"formula": "MgZnSi2O6", "space_group": "C2/c", "property": "lattice thermal conductivity", "of": {"temperature_K": 300}, "method": {"name": "the phonons' Boltzmann equation with three-phonon, four-phonon and isotope scattering, and wave-like tunnelling between branches, on forces from r²SCAN", "program": "The DFT code, phono3py 4.13 and FourPhonon 1.3, with our own scripts for the force constants", "known_error": "In our test of r²SCAN near 300 K on 44 crystals that are bonded in three dimensions, it lay typically 13% above single crystals' measured values and 50% above polycrystals', and one in ten was off by a factor of 2."}, "notes": ["The crystal is taken as perfectly ordered, and any mixing of its elements on one kind of site, as in a solid solution, would usually lower the conductivity, and greatly if their masses differ widely.", "The conductivity is a mean over directions, for the perfect lattice as it is at 0 K, whether or not that survives to this temperature.", "The force constants were fitted to the forces in 70 randomly displaced supercells, with Born charges found by perturbation theory with r²SCAN.", "The strongest bonds set the cubic forces' share, which says little of a loosely held atom.", "The carriers' medians are weighted by the heat that each mode carries, and that of the free path needn't be the product of the other two. These medians follow whichever modes still carry the heat, so more scattering can raise them.", "Branches are counted from the lowest at each wavevector.", "The phonons' mesh has 350 wavevectors, and a listed mode's share of the heat is that of all its equivalent wavevectors together. The modes nearest Γ also stand for the longer waves that the mesh misses, so their shares, and those of the lowest frequencies, depend on the mesh.", "Tunnelling between branches is in the conductivity, and is left out of the shares of the heat and of the medians.", "An element's sites are numbered in the order in which the structure lists them.", "Wavevectors q are in the reciprocal axes of the conventional cell.", "The remaining notes are on the crystal's structure and ground state.", "The gap in r²SCAN is typically 20 to 30% too narrow, by our tests."], "values": {"conductivity_W_per_m_K": 7.0, "conductivity_by_axis_W_per_m_K": {"a": 5.3, "b": 5.5, "c": 9.4}, "principal_conductivities_W_per_m_K": [5.3, 5.5, 10], "isotopically_pure_conductivity_W_per_m_K": 7.1, "conductivity_in_100_nm_grains_W_per_m_K": 4.8, "conductivity_by_axis_within_one_100_nm_grain_W_per_m_K": {"a": 3.6, "b": 3.1, "c": 7.4}, "frequency_below_which_heat_is_carried_in_100_nm_grains_cm-1": {"50%": 99, "90%": 366}, "percent_of_heat_by_the_lowest_three_branches_in_100_nm_grains": 55, "lattice_thermal_diffusivity_mm2_per_s": 2.8, "isochoric_heat_capacity_MJ_per_m3_K": 2.51, "heat_carriers": {"median_free_path_nm": 34, "median_speed_km_per_s": 3.7, "median_lifetime_ps": 8.3, "percent_of_heat_capacity_that_carries_half_the_heat": 0.67}, "frequency_below_which_heat_is_carried_cm-1": {"50%": 74, "90%": 285}, "percent_of_heat_by_frequency_cm-1": {"0 to 50": 30, "50 to 100": 36, "100 to 150": 11, "150 to 200": 6, "200 to 250": 5, "250 to 300": 3, "300 to 350": 2, "350 to 400": 2, "400 to 450": 1, "over 450": 5}, "percent_of_heat_by_branch": {"1": 24, "2": 28, "3": 17, "4": 2, "5": 3, "6": 2, "7 to 60": 24}, "modes_that_carry_the_most_heat": [{"branch": 2, "at": "q = (0, 1/5, 0)", "equivalent_wavevectors": 2, "frequency_cm-1": 36, "speed_km_per_s": 4.7, "lifetime_ps": 100, "percent_of_heat": 6.2}, {"branch": 3, "at": "q = (1/5, 0, 0)", "equivalent_wavevectors": 2, "frequency_cm-1": 53, "speed_km_per_s": 7.1, "lifetime_ps": 28, "percent_of_heat": 3.8}, {"branch": 1, "at": "q = (1/5, 1/5, 0)", "equivalent_wavevectors": 4, "frequency_cm-1": 37, "speed_km_per_s": 3.5, "lifetime_ps": 60, "percent_of_heat": 3.7}, {"branch": 2, "at": "q = (0, 0, 1/7)", "equivalent_wavevectors": 2, "frequency_cm-1": 45, "speed_km_per_s": 4.6, "lifetime_ps": 49, "percent_of_heat": 3.7}, {"branch": 3, "at": "q = (0, 1/5, 0)", "equivalent_wavevectors": 2, "frequency_cm-1": 46, "speed_km_per_s": 6.1, "lifetime_ps": 25, "percent_of_heat": 2.6}, {"branch": 1, "at": "q = (1/5, 0, 0)", "equivalent_wavevectors": 2, "frequency_cm-1": 30, "speed_km_per_s": 4.5, "lifetime_ps": 44, "percent_of_heat": 2.5}, {"branch": 3, "at": "q = (1/5, 1/5, 0)", "equivalent_wavevectors": 4, "frequency_cm-1": 74, "speed_km_per_s": 6.5, "lifetime_ps": 11, "percent_of_heat": 2.3}, {"branch": 1, "at": "q = (0, 0, 1/7)", "equivalent_wavevectors": 2, "frequency_cm-1": 35, "speed_km_per_s": 3.8, "lifetime_ps": 32, "percent_of_heat": 1.7}], "heat_capacity_weighted_anharmonic_linewidth_percent_of_frequency": 1.7, "cubic_forces_at_classical_thermal_displacements_percent_of_harmonic": 13, "four_phonon_percent_of_heat_carrying_phonons_scattering": 8, "tunnelling_percent_of_conductivity": 8}, "structure": {"cell": {"a": 9.684, "b": 9.083, "c": 5.282, "beta": 110.6}, "sites": [["Mg", "4e", 0, 0.1005, 0.25], ["Zn", "4e", 0, 0.7614, 0.25], ["Si", "8f", 0.1971, 0.4144, 0.2306], ["O", "8f", 0.12, 0.2574, 0.1273], ["O", "8f", 0.1232, 0.0832, 0.65], ["O", "8f", 0.1425, 0.4733, 0.472]], "relaxed_in": "r²SCAN", "starting_structure": "a calculated one from the Alexandria database"}, "ground_state": {"method": "r²SCAN", "program": "dft", "energy_above_hull_meV_per_atom": 5, "magnetic_order": "none"}, "notes_on_the_results": {"notes": ["The direction of the lowest principal value lies 3° from a.", "The conductivity would be 8% higher without four-phonon scattering, and 2% lower in the relaxation-time approximation.", "Our own correction for the longest sound waves, which phono3py's mesh samples poorly, gives 15% of the conductivity.", "The grains' walls are taken to scatter every phonon. The conductivity in grains includes 0.53 W/(m K) of tunnelling, which was calculated again with the walls' scattering added to the modes' widths. The values by axis within one grain include tunnelling.", "Tunnelling isn't calculated again for the mean values without four-phonon scattering and with one isotope of each element, but is held at 0.53 W/(m K).", "By the fitted force constants, the lowest optical mode at Γ is 109 cm⁻¹, with 77% of its kinetic energy on O (66% on O3 and 10% on O1) and 13% on Zn; and the lowest mode of the waves that double the cell, at the zone-boundary point q = (1, 0, 0), is 44 cm⁻¹, with 66% of its kinetic energy on O (52% on O3), 16% on Zn and 15% on Si. A mode can be low because its atoms are heavy, so these shares needn't show which atom is held most loosely.", "A separate calculation of its harmonic spectrum, by frozen waves, found no imaginary mode at its own wavevectors."]}, "run_times": {"this_property": ["Drawing of randomly displaced supercells: 2 s on 4 vCPUs (AMD EPYC).", "r²SCAN single point, 68 runs: from 7 s (80 atoms, 4 k-points) to 21 s (100 atoms, 6 k-points) on 16 vCPUs, summing to 13 min.", "r²SCAN single point, 6 runs: from 13 s (60 atoms, 6 k-points) to 18 s (100 atoms, 2 k-points) on 4 vCPUs (AMD EPYC), summing to 92 s.", "r²SCAN DFPT permittivity and Born charges with their ground state (20 atoms, 45 k-points, further k-points of its own for the field's response): 16 s on 16 vCPUs (AMD EPYC).", "phono3py and FourPhonon, phonon Boltzmann transport with three-phonon scattering and randomly sampled four-phonon processes, after a fit of force constants to given forces (20 atoms, 350 three-phonon q-points): 10 min on 16 vCPUs (AMD EPYC).", "Together these used 6.3 vCPU-hours."]}}